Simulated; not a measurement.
{"formula": "FeScF6", "space_group": "Fm-3m", "property": "effective masses", "method": {"name": "r²SCAN+U without spin–orbit coupling or phonons, as the bare bands' conductivity masses, averaged over each edge's carriers at 300 K", "program": "The DFT code and BoltzTraP2 26.3.1"}, "notes": ["The distance to the next band is the least at one k-point, among the states within 0.1 eV of the edge.", "The masses are averaged over magnetic domains.", "The moments are held in their order, which a real crystal may have lost at 300 K. Another order, even of nearly the same energy, can halve or double a heavy mass.", "These masses can depend strongly on the U, and with the same U two codes differed by a quarter in one of our tests. Real carriers in such a crystal may hop as small polarons, which are left out.", "The remaining notes are on the crystal's structure and ground state.", "In our tests on five chlorides and bromides, the gap in r²SCAN with a U was up to 1.5 eV too narrow. We have tested no fluoride, whose gap may be several eV too narrow.", "r²SCAN+U can choose the wrong magnetic order, or give one to a crystal that really has none."], "caution": "Some of these results are doubtful; see the notes after them.", "structure": {"cell": {"a": 7.892}, "sites": [["Fe", "4a", 0, 0, 0], ["Sc", "4b", 0.5, 0.5, 0.5], ["F", "24e", 0.2449, 0, 0]], "relaxed_in": "r²SCAN+U (U = 2.5 eV on Fe)", "starting_structure": "a calculated one from the Alexandria database"}, "values": {"electron_mass_mₑ": 19, "electron_density_of_states_mass_mₑ": 29, "effective_density_of_conduction_states_at_300_K_per_cm3": 3.9e+21, "distance_to_the_next_conduction_band_of_its_spin_eV": 0.0, "hole_mass_mₑ": 19, "hole_density_of_states_mass_mₑ": 28, "effective_density_of_valence_states_at_300_K_per_cm3": 3.7e+21, "distance_to_the_next_valence_band_of_its_spin_eV": 0.0}, "ground_state": {"method": "r²SCAN+U", "program": "dft", "energy_above_hull_meV_per_atom": 12, "magnetic_order": "antiferromagnetic"}, "notes_on_the_results": {"notes": ["Two bands of one spin meet at the valence top, to within 5 meV.", "The magnetic cell is twice as large as the crystal's primitive cell. That folds the bands, so the next band can be the same one, brought from another wavevector."], "on_the_method": {"known_error": "We have no test on magnets or on bands as narrow as its electrons' and holes', whose masses depend strongly on the functional and the U, and whose real carriers often hop as small polarons."}}, "run_times": {"this_property": ["r²SCAN+U single point with band energies, 5 runs (16 atoms, 256 k-points, spin-polarised): from 10 s (bands at 17 k-points) to 31 s (bands at 320 k-points) on 16 vCPUs (AMD EPYC), summing to 1.7 min.", "BoltzTraP2, band interpolation and Boltzmann transport (16 atoms, 22 bands, 215 irreducible k-points): 12 s on 4 vCPUs (AMD EPYC).", "Together these used 28 vCPU-minutes."]}}